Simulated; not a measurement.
{"formula": "Ba2AgAuP2", "space_group": "P-6m2", "property": "surface energy and work function", "of": {"face": "(1 0 -1 2)", "terminations": ["AgP, with 2 Ba at 0.49 Å beneath it as cut", "AuP, with 2 Ba at 0.49 Å beneath it as cut"]}, "method": {"name": "r²SCAN+rVV10 on a slab", "program": "dft", "known_error": "In our r²SCAN tests, work functions were 0.2 eV too low on average and up to 0.7 (37 faces of 16 crystals), and five elements' mean surface energies within 21% of measurement; compounds' are untested."}, "notes": ["The surface stress is rough: in our test on one face of a metal, it went from 0.8 to 1.9 N/m with the mesh and the thickness.", "The slab's two sides differ, so its energy and stress are their means, and any pair of numbers is in the order of the terminations.", "The slab is bare and stoichiometric. A learned potential (PET-OMat) chose its cut and starting positions, from which r²SCAN+rVV10 relaxed it, with its middle held. A reconstruction may have been missed, and no other thickness was tried.", "The values leave out spin–orbit coupling."], "caution": "Some of these results are doubtful; see the notes after them.", "values": {"mean_surface_energy_J_per_m2": 0.79, "work_function_eV": [2.74, 2.98], "mean_tensile_surface_stress_averaged_over_directions_N_per_m": 0.2, "outer_atoms_move_out_from_slab_middle_A": [{"Ag": -0.17, "P": -0.25}, {"P": -0.23, "Au": -0.29}]}, "structure": {"cell": {"a": 4.445, "c": 8.951}, "sites": [["Ba", "2g", 0, 0, 0.2501], ["Ag", "1c", "1/3", "2/3", 0], ["Au", "1f", "2/3", "1/3", 0.5], ["P", "1d", "1/3", "2/3", 0.5], ["P", "1e", "2/3", "1/3", 0]], "relaxed_in": "r²SCAN+rVV10", "starting_structure": "a calculated one from the Open Quantum Materials Database", "slab": {"atoms": 30, "thickness_A": 14.6, "surface_cell": {"a": 4.45, "b": 11.81, "gamma": 90.0}}}, "ground_state": {"method": "r²SCAN+rVV10", "program": "dft", "energy_above_hull_meV_per_atom": 1, "magnetic_order": "none"}, "notes_on_the_results": {"notes": ["Those differ slightly, which adds to the error of any difference between the runs, and can by itself fail a check.", "The slab has a gap of 0.20 eV, at whose middle the Fermi level is taken.", "The cut breaks 11.4 Ba–P (3.40 to 3.41 Å), 5.7 Ba–Ag (3.41 Å), 5.7 Ba–Au (3.40 Å), 1.9 Ag–P (2.57 Å) and 1.9 Au–P (2.57 Å) bonds per nm², for the two new faces together."]}, "run_times": {"this_property": ["The learned potential PET-OMat, first guess at the structure, which DFT may not use (6 atoms): 8 s on 4 vCPUs (AMD EPYC).", "The learned potential PET-OMat, screening and relaxations of candidate slabs, 3 runs (at most 112 atoms): from 19 s (1 face) to 2.5 min (13 faces) on 16 vCPUs (AMD EPYC), summing to 3.8 min.", "r²SCAN+rVV10 relaxation in a fixed cell, 3 runs (cell with vacuum): from 88 s (24 atoms, 36 k-points, 6 steps) to 2.9 min (48 atoms, 20 k-points, 7 steps) on 16 vCPUs (AMD EPYC), summing to 5.9 min.", "r²SCAN+rVV10 single point, 5 runs: from 38 s (12 atoms, 798 k-points) to 2.6 min (48 atoms, 42 k-points, cell with vacuum) on 16 vCPUs (AMD EPYC), summing to 6.1 min.", "r²SCAN+rVV10 single point, 2 runs (6 atoms): 1.9 min (1,495 k-points) and 1.9 min (1,482 k-points) on 4 vCPUs (AMD EPYC).", "r²SCAN+rVV10 single point with band energies, 2 runs (cell with vacuum): 92 s (30 atoms, 65 k-points, bands at 21 k-points) and 3.4 min (48 atoms, 42 k-points, bands at 17 k-points) on 16 vCPUs (AMD EPYC).", "r²SCAN+rVV10 relaxation in a fixed cell (24 atoms, 45 k-points, cell with vacuum, 7 steps): 6.3 min on 16 vCPUs (AMD EPYC).", "r²SCAN+rVV10 single point (24 atoms, 104 k-points, cell with vacuum): 4.3 min on 16 vCPUs (Intel Xeon).", "Together these used 8.6 vCPU-hours.", "These runs were for 4 cuts of its faces together."]}}